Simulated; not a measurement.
{"step": "CHOH* → HCO* + H*", "face": "Ir(100)", "about": "Part of a network of reactions for the thermal atomic layer deposition of Ir on itself. The slab was cut from the crystal at rev-vdW-DF2's lattice (a = 3.859 Å), and is 7.7 Å thick, with its lowest 60% of atoms held. In rev-vdW-DF2 its surface energy is 22% above that of the lowest face that was tried, (111). In rev-vdW-DF2's tests of this slab with Cl, CO and an adatom, a finer k-mesh than the energies' moved an energy of adsorption by up to 0.009 eV (0.5%), a wider cell (where the site was the same) by 0.02 eV (0.9%), and more held layers by 0.06 eV (3.3%), where the percentages are of those energies' mean size. This face is as it was cut. A real clean Ir(100) takes on a denser, nearly hexagonal top layer, which many adsorbates undo, and which wasn't calculated.", "method": "Plane-wave PAW DFT in our DFT code. rev-vdW-DF2 made the structures and vibrations, from starts that learned potentials proposed, and r²SCAN+rVV10, optB88-vdW and RPBE are single points on those structures. optB88-vdW is close kin to rev-vdW-DF2, so their agreement shows little, and RPBE has no dispersion, so it binds large fragments too weakly. A star marks what is adsorbed. Each fragment is alone in its cell on a clean face, where a film that grows is crowded and rough. Energies are electronic, with no zero-point energy unless they say so. The slab is Ir80, with its lowest 48 atoms held, in a cell of 1.19 nm² by 25 Å, with a dipole correction. Its k-mesh is 2×2 shifted for structures and 3×3 shifted for energies, which are extrapolated from a Gaussian smearing of 0.2 eV. Each energy had a search for lower electronic states. rev-vdW-DF2's also tested for a magnet, and the other methods have spin only where it found one. Wavenumbers are with the slab held still, so by the reduced mass the stretch of a bond to one of its atoms is too low, by up to about half where that atom is much the lighter. Reactants and products are each at their lowest found, and apart, from runs that aren't among those timed here. Atoms count as bonded within 1.22 times the sum of their covalent radii plus 0.1 Å, and hollows of different stacking aren't told apart.", "search": "The learned potential PET-MAD began 18 scans and 40 guesses with the bonds half made, and refined the lowest, which it also tried at 24 other places. Another learned potential climbed from 32 copies of the lowest tops. DFT tried 4 of the lowest paths, and a lower one may exist. Moves between sites and conformers are taken to be faster than the step. One calculator jumped between all these structures, which is the likely cause of any warning on its trajectory's energy.", "known_errors": ["Against 15 barriers of small molecules on Ru, Rh, Ir and NiAl, derived from measurements (three are those of functionals that match molecular beams, one of them RPBE), the mean absolute error was 0.41 eV (46% of the mean size) in rev-vdW-DF2, 0.50 (55%) in r²SCAN+rVV10, 0.35 (39%) in optB88-vdW and 0.16 (18%) in RPBE. On average rev-vdW-DF2 put the 7 from the gas 0.56 eV (77%) too low, the 5 splittings on the surface 0.29 eV (31%) too low and the 3 recombinations 0.28 eV (22%) too high. In rev-vdW-DF2, 29 differences between them of over 0.2 eV (0.87 on average) were 58% off, and 86% had the right sign. So rev-vdW-DF2 missed our pass mark (0.2 eV and 25%, with differences under 50% off and 85% right in sign). RPBE met it. Trends between faces are barely tested. No measured case had a halogen, a precursor or a large ligand, or was on Mo or a silicide.", "A random 162 steps were searched again on PET-MAD alone, about three times as hard and from another seed. In rev-vdW-DF2 its top was over 0.1 eV lower (about 14% of a typical barrier) in 24, and that much higher in 11. Only 10 of the lower ones were converged saddles that lead to the products, and those were at most 0.5 eV lower.", "As a test of the program alone, VASP made r²SCAN+rVV10 single points on the same structures for 1099 steps of smaller fragments without spin. Its barriers differed from our DFT code's by a mean 0.004 eV (0.6% of their mean size), and by at most 0.03."], "outcome": "The top is a saddle that was converged on DFT's forces, with a negative curvature along its mode. DFT relaxations from its two sides gave the structures before and after it. Those could stop at 0.05 eV/Å, so either may be a shelf and no true minimum.", "top_above_the_reactants_eV": {"rev-vdW-DF2": 0.48, "r²SCAN+rVV10": 0.54, "optB88-vdW": 0.47, "RPBE": 0.46, "range": "0.08 eV, 16% of their mean size (0.07 eV without RPBE)"}, "reaction_energy_eV": {"rev-vdW-DF2": -0.55, "r²SCAN+rVV10": -0.69, "optB88-vdW": -0.52, "RPBE": -0.33, "range": "0.36 eV, 69% of their mean size (0.17 eV without RPBE)", "signs": "agree"}, "rates": {"about": "By transition-state theory, at kT/h over the highest in free energy of the top and the two sides, with no tunnelling, diffusion or count of equivalent paths. Where two fragments meet, a constant is per site, and is to be multiplied by both coverages. The adsorbate's atoms vibrate harmonically on a rigid slab, with imaginary modes and those under 50 cm⁻¹ raised to that, which understates the entropy of what is loosely bound.", "°C": [200, 300, 400], "forward": {"rev-vdW-DF2_zero_point_change_to_the_top_eV": -0.17, "rev-vdW-DF2_prefactor_over_the_top_at_300_°C_per_s": "1.7e+13", "log10_rate_constant_per_s": {"rev-vdW-DF2": [9.9, 10.5, 11.0], "r²SCAN+rVV10": [9.3, 10.0, 10.5], "optB88-vdW": [10.0, 10.6, 11.1], "RPBE": [10.2, 10.7, 11.2], "range": [0.9, 0.7, 0.7], "range_without_RPBE": [0.7, 0.6, 0.6]}}, "backward": {"rev-vdW-DF2_zero_point_change_to_the_top_eV": -0.04, "rev-vdW-DF2_prefactor_over_the_top_at_300_°C_per_s": "7.9e+13", "log10_rate_constant_per_s": {"rev-vdW-DF2": [3.2, 5.1, 6.5], "r²SCAN+rVV10": [1.1, 3.4, 5.0], "optB88-vdW": [3.7, 5.6, 6.9], "RPBE": [5.8, 7.3, 8.4], "range": [4.7, 3.9, 3.4], "range_without_RPBE": [2.6, 2.2, 1.9]}}}, "in_rev-vdW-DF2": {"apart": {"CHOH*": "C to 2 Ir", "HCO*": "C to 2 Ir; O to 2 Ir", "H*": "H to 2 Ir"}, "along_the_path": {"before": {"eV_against_the_top_on_the_structures_mesh": -0.3, "parting_O3–H4_Å": 1.0, "bonded": "C to 1 Ir"}, "top": {"eV_against_the_top_on_the_structures_mesh": 0.0, "parting_O3–H4_Å": 1.38, "bonded": "C to 1 Ir; H to 1 Ir"}, "after": {"eV_against_the_top_on_the_structures_mesh": -0.28, "parting_O3–H4_Å": 2.55, "bonded": "C to 1 Ir; H to 1 Ir"}}, "at_the_top": {"bonds_to_the_slab_Å": {"C1–Ir(s)": [1.98], "H4–Ir(s)": [1.75]}, "own_bonds_Å": {"C1–H2": 1.11, "C1–O3": 1.25}, "bader_charge_e": 0.04, "bader_charges_e": {"C1": 0.7, "H2": 0.1, "O3": -1.01, "H4": 0.25}, "work_function_eV": {"clean": 5.81, "with_it": 5.69}, "d_band_centre_of_the_bonded_atoms_when_clean_eV": -2.02, "largest_move_of_a_slab_atom_Å": 0.1, "wavenumbers_cm-1": "973i 50 177 202 435 583 659 820 1133 1245 1518 2890", "structure_Å": "C1 0.00 0.00 2.06; H2 -0.02 0.91 2.69; O3 0.00 -1.08 2.69; H4 0.02 -2.06 1.71; Ir(s) 0.05 0.25 0.10; Ir(s) 0.05 -2.48 0.00"}}, "run_times": ["a search for a fragment's poses with the learned potential PET-MAD (84 atoms): 200 s on 16 vCPUs (AMD EPYC).", "a search for a step's saddles with the learned potential PET-MAD (84 atoms): 824 s on 16 vCPUs (AMD EPYC).", "rev-vdW-DF2 search for a saddle and its ends in our DFT code, with the learned potential PET-MAD choosing the steps, 2 runs (84 atoms): 833 to 2,791 s each on 16 vCPUs (AMD EPYC, Intel Xeon).", "rev-vdW-DF2 relaxation of a slab in our DFT code (80 atoms): 58 s on 16 vCPUs (Intel Xeon).", "rev-vdW-DF2 single point on a slab in our DFT code, with a search for lower electronic states, 3 runs (80 to 84 atoms): 29 to 1,274 s each on 16 vCPUs (AMD EPYC, Intel Xeon).", "r²SCAN+rVV10 single point on a slab in our DFT code, with a search for lower electronic states, 2 runs (80 to 84 atoms): 193 to 342 s each on 16 vCPUs (AMD EPYC, Intel Xeon).", "optB88-vdW single point on a slab in our DFT code, with a search for lower electronic states, 2 runs (80 to 84 atoms): 49 to 94 s each on 16 vCPUs (AMD EPYC, Intel Xeon).", "RPBE single point on a slab in our DFT code, with a search for lower electronic states, 2 runs (80 to 84 atoms): 56 to 87 s each on 16 vCPUs (AMD EPYC, Intel Xeon).", "searches for saddles and their ends with a learned potential, and not DFT (84 atoms): 11 s on one shared H100.", "rev-vdW-DF2 force constants of an adsorbate by finite differences in our DFT code (84 atoms): 558 s on 16 vCPUs (Intel Xeon)."]}